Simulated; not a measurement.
{"series": "A surface atom hands back one end group and leaves with two (the surface: Ge(111), with one H on each top Ge atom; the site: 1; the atom's end groups: HX₂; the atom's bonds to the solid: 1; the added atom: Ge; the group that moves: X)", "what_changes": "the halogen X", "about": "These values are gathered from the members' own records, and the series may have further members that aren't given here. A pair of members is compared in the methods that have both. The methods disagree on it if two put it in opposite orders, each by more than any stated margin, and it's otherwise too close to tell if one is within that margin. Signs are counted likewise. A percentage is null where the mean size is within the margin. Agreement between methods doesn't show that they're right.", "quantities": [{"quantity": "the largest rise on the whole way from the reactants to the products, any desorption included, in eV", "methods_and_checks": ["Plane-wave PAW DFT on slabs in VASP 6.6.1, with no zero-point terms. A learned potential proposed the structures, r²SCAN+rVV10 converged them, and any other method is a single point on those. Against seven measured activation energies of eliminations from silanes, halodisilanes and germanes in the gas, r²SCAN+rVV10 with zero-point terms was off by 0.18 eV on average (8%), and missed our mark on the changes between like reactions (0.28 eV off, or about 100% of their mean size). On those molecules ωB97M-V (7%) and CCSD(T) (5%) met our marks. Taking SiF₂, SiCl₂, GeCl₂ or GeBr₂ out of a whole dimer on a perfect (100) terrace needed about twice the energy that their measured desorption temperatures imply (2.1 eV or 93% more, for an assumed prefactor of 10¹⁴ per second), which missed our mark, so a real face probably loses them by another route. These checks, and any counts of repeated searches, are from calculations in our DFT code, another code. The quickest 26 of 28 steps that were searched afresh in both codes had the same sort of outcome, though in one a search found only a part of the path. Their r²SCAN+rVV10 barriers and other energies differed by a mean 0.018 eV (under 2%), and by at most 0.05 eV but for two reaction energies (0.13 and 0.28 eV), whose searches probably found different products. The other 2 weren't compared. RPBE has no dispersion term, so can put a state that dispersion binds, as it does a large adsorbed molecule, far too high. The methods' agreement is therefore also counted without it. A value “on a cluster” is a hybrid's on the slab, corrected to the named method on a cluster that is cut from it, and so isn't independent of that hybrid's."], "members": [{"member": "F", "r²SCAN+rVV10": 2.01, "CCSD(T) on a cluster": 1.97, "HSE06-D3(BJ)": 2.06, "rev-vdW-DF2": 1.71, "RPBE": 1.33, "ωB97M-V on a cluster": 1.83}, {"member": "Cl", "note": "Its own record lists a doubt.", "r²SCAN+rVV10": 1.78, "HSE06-D3(BJ)": 1.88, "rev-vdW-DF2": 1.5, "RPBE": 1.26, "ωB97M-V on a cluster": 1.65}], "agreement": {"margin": 0.03, "all methods but CCSD(T) on a cluster and RPBE and ωB97M-V on a cluster": {"on_each_member's_sign": {"agree": 2, "disagree": 0}, "on_each_pair's_order": {"agree": 1, "disagree": 0}}, "all methods": {"on_each_member's_sign": {"agree": 2, "disagree": 0}, "on_each_pair's_order": {"agree": 1, "disagree": 0}}, "HSE06-D3(BJ) against r²SCAN+rVV10": {"on_each_member's_sign": {"agree": 2, "disagree": 0}, "on_each_pair's_order": {"agree": 1, "disagree": 0}, "mean_difference": 0.075, "mean_absolute_difference_as_percent_of_the_mean_size": 4.0, "mean_absolute_difference_in_changes_between_members_as_percent_of_their_mean_size": 21.7}, "rev-vdW-DF2 against r²SCAN+rVV10": {"on_each_member's_sign": {"agree": 2, "disagree": 0}, "on_each_pair's_order": {"agree": 1, "disagree": 0}, "mean_difference": -0.29, "mean_absolute_difference_as_percent_of_the_mean_size": 15.3, "mean_absolute_difference_in_changes_between_members_as_percent_of_their_mean_size": 8.7}, "RPBE against r²SCAN+rVV10": {"on_each_member's_sign": {"agree": 2, "disagree": 0}, "on_each_pair's_order": {"agree": 1, "disagree": 0}, "mean_difference": -0.6, "mean_absolute_difference_as_percent_of_the_mean_size": 31.7, "mean_absolute_difference_in_changes_between_members_as_percent_of_their_mean_size": 69.6}, "ωB97M-V on a cluster against r²SCAN+rVV10": {"on_each_member's_sign": {"agree": 2, "disagree": 0}, "on_each_pair's_order": {"agree": 1, "disagree": 0}, "mean_difference": -0.155, "mean_absolute_difference_as_percent_of_the_mean_size": 8.2, "mean_absolute_difference_in_changes_between_members_as_percent_of_their_mean_size": 21.7}}}, {"quantity": "the reaction energy, in eV", "methods_and_checks": ["Plane-wave PAW DFT on slabs in VASP 6.6.1, with no zero-point terms. A learned potential proposed the structures, r²SCAN+rVV10 converged them, and any other method is a single point on those. Against seven measured activation energies of eliminations from silanes, halodisilanes and germanes in the gas, r²SCAN+rVV10 with zero-point terms was off by 0.18 eV on average (8%), and missed our mark on the changes between like reactions (0.28 eV off, or about 100% of their mean size). On those molecules ωB97M-V (7%) and CCSD(T) (5%) met our marks. Taking SiF₂, SiCl₂, GeCl₂ or GeBr₂ out of a whole dimer on a perfect (100) terrace needed about twice the energy that their measured desorption temperatures imply (2.1 eV or 93% more, for an assumed prefactor of 10¹⁴ per second), which missed our mark, so a real face probably loses them by another route. These checks, and any counts of repeated searches, are from calculations in our DFT code, another code. The quickest 26 of 28 steps that were searched afresh in both codes had the same sort of outcome, though in one a search found only a part of the path. Their r²SCAN+rVV10 barriers and other energies differed by a mean 0.018 eV (under 2%), and by at most 0.05 eV but for two reaction energies (0.13 and 0.28 eV), whose searches probably found different products. The other 2 weren't compared. RPBE has no dispersion term, so can put a state that dispersion binds, as it does a large adsorbed molecule, far too high. The methods' agreement is therefore also counted without it. A value “on a cluster” is a hybrid's on the slab, corrected to the named method on a cluster that is cut from it, and so isn't independent of that hybrid's."], "members": [{"member": "F", "r²SCAN+rVV10": 2.01, "CCSD(T) on a cluster": 1.97, "HSE06-D3(BJ)": 2.06, "rev-vdW-DF2": 1.71, "RPBE": 1.27, "ωB97M-V on a cluster": 1.83}, {"member": "Cl", "note": "Its own record lists a doubt.", "r²SCAN+rVV10": 1.78, "HSE06-D3(BJ)": 1.88, "rev-vdW-DF2": 1.5, "RPBE": 0.96, "ωB97M-V on a cluster": 1.65}], "agreement": {"margin": 0.03, "all methods but CCSD(T) on a cluster and RPBE and ωB97M-V on a cluster": {"on_each_member's_sign": {"agree": 2, "disagree": 0}, "on_each_pair's_order": {"agree": 1, "disagree": 0}}, "all methods": {"on_each_member's_sign": {"agree": 2, "disagree": 0}, "on_each_pair's_order": {"agree": 1, "disagree": 0}}, "HSE06-D3(BJ) against r²SCAN+rVV10": {"on_each_member's_sign": {"agree": 2, "disagree": 0}, "on_each_pair's_order": {"agree": 1, "disagree": 0}, "mean_difference": 0.075, "mean_absolute_difference_as_percent_of_the_mean_size": 4.0, "mean_absolute_difference_in_changes_between_members_as_percent_of_their_mean_size": 21.7}, "rev-vdW-DF2 against r²SCAN+rVV10": {"on_each_member's_sign": {"agree": 2, "disagree": 0}, "on_each_pair's_order": {"agree": 1, "disagree": 0}, "mean_difference": -0.29, "mean_absolute_difference_as_percent_of_the_mean_size": 15.3, "mean_absolute_difference_in_changes_between_members_as_percent_of_their_mean_size": 8.7}, "RPBE against r²SCAN+rVV10": {"on_each_member's_sign": {"agree": 2, "disagree": 0}, "on_each_pair's_order": {"agree": 1, "disagree": 0}, "mean_difference": -0.78, "mean_absolute_difference_as_percent_of_the_mean_size": 41.2, "mean_absolute_difference_in_changes_between_members_as_percent_of_their_mean_size": 34.8}, "ωB97M-V on a cluster against r²SCAN+rVV10": {"on_each_member's_sign": {"agree": 2, "disagree": 0}, "on_each_pair's_order": {"agree": 1, "disagree": 0}, "mean_difference": -0.155, "mean_absolute_difference_as_percent_of_the_mean_size": 8.2, "mean_absolute_difference_in_changes_between_members_as_percent_of_their_mean_size": 21.7}}}]}